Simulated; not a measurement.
{"series": "Ru in place of Co at the interfaces of CoSi (B20)", "what_changes": "the other material or the faces that meet", "about": "These values are gathered from the members' own records, and the series may have further members that aren't given here. A pair of members is compared in the methods that have both. The methods disagree on it if two put it in opposite orders, each by more than any stated margin, and it's otherwise too close to tell if one is within that margin. Signs are counted likewise. A percentage is null where the mean size is within the margin. Agreement between methods doesn't show that they're right.", "quantities": [{"quantity": "segregation energy, in eV: the guest's lowest form at the interface less its lowest in the bulk, so negative where it's bound", "methods_and_checks": ["r²SCAN relaxations, from a learned potential's search, with the other methods as single points on those structures, scaled to their own lattices. They're at 0 K, with one guest in a small periodic cell. A guest is kept to its named sort of site, in the bulk too, though it may prefer another. In our tests on 6 cases at interfaces, twice the area moved the lowest segregation energy by 0.04 eV on average (8% of the mean size, and at most 0.11 eV), and the change in the work of separation by 0.07 eV on average (8% of the mean size, and at most 0.18 eV). Harder searches on other potentials found a form over 0.05 eV lower, in the bulk or at the interface, in none of 20 random cases, and on the faces in 4 of 20. None of those tests had a compound wire or SiO2. Too few measurements could be compared to pass or fail our segregation energies at interfaces. Against the only one, a loosely measured enthalpy at Al's interface with Al₂O₃, r²SCAN bound the guest too weakly, by 57% of the measured size."], "members": [{"member": "coincidence interface of B20 CoSi(001) with Ti-terminated TiN(111)", "note": "r²SCAN gives CoSi moments here that are probably that functional's error, and which have moved its values at such interfaces by up to about 30%. So the other methods are the better guide. In r²SCAN, at the interface, the cell without the guest is magnetic, which may be an artefact.", "r²SCAN": -0.83, "PBEsol": -0.8, "RPBE": -0.69}, {"member": "coincidence interface of B20 CoSi(001) with O-terminated α-quartz SiO2(0001)", "note": "r²SCAN gives CoSi moments here that are probably that functional's error, and which have moved its values at such interfaces by up to about 30%. So the other methods are the better guide. In r²SCAN, PBEsol and RPBE, at the interface, the cell without the guest is magnetic, which may be an artefact. The clean interface already has Si on a site of the crystal's Co (0.2 Å from the plane) and Co on a site of the crystal's Si (1.7 Å from the plane). Sites here are named by their atoms in the clean cell. So a guest or vacancy in such an atom's place is really on the other sublattice, and its binding includes that antisite's removal, while the other element in its place restores the crystal's order.", "r²SCAN": -0.72, "PBEsol": -0.65, "RPBE": -0.51}], "agreement": {"margin": 0.05, "all methods": {"on_each_member's_sign": {"agree": 2, "disagree": 0}, "on_each_pair's_order": {"agree": 1, "disagree": 0}}, "PBEsol against r²SCAN": {"on_each_member's_sign": {"agree": 2, "disagree": 0}, "on_each_pair's_order": {"agree": 1, "disagree": 0}, "mean_difference": 0.05, "mean_absolute_difference_as_percent_of_the_mean_size": 6.5, "mean_absolute_difference_in_changes_between_members_as_percent_of_their_mean_size": 36.4}, "RPBE against r²SCAN": {"on_each_member's_sign": {"agree": 2, "disagree": 0}, "on_each_pair's_order": {"agree": 1, "disagree": 0}, "mean_difference": 0.175, "mean_absolute_difference_as_percent_of_the_mean_size": 22.6, "mean_absolute_difference_in_changes_between_members_as_percent_of_their_mean_size": 63.6}}}, {"quantity": "change in the ideal work of separation, in eV for each guest, when the interface is parted into two free faces, with the guest on the face of the wire", "methods_and_checks": ["r²SCAN relaxations, from a learned potential's search, with the other methods as single points on those structures, scaled to their own lattices. They're at 0 K, with one guest in a small periodic cell. A guest is kept to its named sort of site, in the bulk too, though it may prefer another. In our tests on 6 cases at interfaces, twice the area moved the lowest segregation energy by 0.04 eV on average (8% of the mean size, and at most 0.11 eV), and the change in the work of separation by 0.07 eV on average (8% of the mean size, and at most 0.18 eV). Harder searches on other potentials found a form over 0.05 eV lower, in the bulk or at the interface, in none of 20 random cases, and on the faces in 4 of 20. None of those tests had a compound wire or SiO2. This sort missed its lab check, of the sign of a guest's effect on adhesion. With the guest in the lowest form that counted on either face, r²SCAN (in some cases r²SCAN+rVV10) had the right sign in 12 of 13 cases where it lowers a measured adhesion, and in 6 of 11 where it raises one (3 of 11 before we found values on oxides' faces unsound, and stopped counting them). With the guest kept on the wire's face those were 9 of 13 and 9 of 11. Most of the measurements are loose, and a bare face can be far more reactive than a real one."], "members": [{"member": "coincidence interface of B20 CoSi(001) with Ti-terminated TiN(111)", "note": "r²SCAN gives CoSi moments here that are probably that functional's error, and which have moved its values at such interfaces by up to about 30%. So the other methods are the better guide. In r²SCAN, at the interface, the cell without the guest is magnetic, which may be an artefact. In r²SCAN, PBEsol and RPBE, on the faces, the cell without the guest is magnetic, and the guest can change its moments. The clean CoSi parts more easily within itself, so this isn't where the joint would break, and its own atoms may also gain by staying on the other face.", "r²SCAN": 0.34, "PBEsol": 0.34, "RPBE": 0.29}, {"member": "coincidence interface of B20 CoSi(001) with O-terminated α-quartz SiO2(0001)", "note": "r²SCAN gives CoSi moments here that are probably that functional's error, and which have moved its values at such interfaces by up to about 30%. So the other methods are the better guide. In r²SCAN, PBEsol and RPBE, at the interface, the cell without the guest is magnetic, which may be an artefact. In r²SCAN, PBEsol and RPBE, on the faces, the cell without the guest is magnetic, and the guest can change its moments. The clean CoSi parts more easily within itself, so this isn't where the joint would break, and its own atoms may also gain by staying on the other face. So its faces are metastable, and the value of a guest that disturbs them is unsure by up to about 1.7 eV. The bare oxygen-rich face is far more reactive than a real one, and the lowest way of pairing its oxygens wasn't searched for. The clean interface already has Si on a site of the crystal's Co (0.2 Å from the plane) and Co on a site of the crystal's Si (1.7 Å from the plane). Sites here are named by their atoms in the clean cell. So a guest or vacancy in such an atom's place is really on the other sublattice, and its binding includes that antisite's removal, while the other element in its place restores the crystal's order.", "r²SCAN": -0.12, "PBEsol": -0.16, "RPBE": -0.18}], "agreement": {"margin": 0.05, "all methods": {"on_each_member's_sign": {"agree": 2, "disagree": 0}, "on_each_pair's_order": {"agree": 1, "disagree": 0}}, "PBEsol against r²SCAN": {"on_each_member's_sign": {"agree": 2, "disagree": 0}, "on_each_pair's_order": {"agree": 1, "disagree": 0}, "mean_difference": -0.02, "mean_absolute_difference_as_percent_of_the_mean_size": 8.7, "mean_absolute_difference_in_changes_between_members_as_percent_of_their_mean_size": 8.7}, "RPBE against r²SCAN": {"on_each_member's_sign": {"agree": 2, "disagree": 0}, "on_each_pair's_order": {"agree": 1, "disagree": 0}, "mean_difference": -0.055, "mean_absolute_difference_as_percent_of_the_mean_size": 23.9, "mean_absolute_difference_in_changes_between_members_as_percent_of_their_mean_size": 2.2}}}]}